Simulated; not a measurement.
{"formula": "NaAcFeH6", "space_group": "P3m1", "property": "effective masses", "method": {"name": "r²SCAN without spin–orbit coupling or phonons, as the bare bands' conductivity masses, averaged over each edge's carriers at 300 K", "program": "The DFT code and BoltzTraP2 26.3.1"}, "notes": ["A carrier's mass is the harmonic mean over directions.", "The distance to the next band is the least at one k-point, among the states within 0.1 eV of the edge.", "Spin–orbit coupling on its heavy atoms can change the masses markedly.", "Values are capped at 50 mₑ. A heavier mass is only rough, and the interpolation's noise can make it far too light.", "The remaining notes are on the crystal's structure and ground state.", "The gap in r²SCAN is typically 20 to 30% too narrow, by our tests."], "caution": "Some of these results are doubtful; see the notes after them.", "structure": {"cell": {"a": 4.931, "c": 4.458}, "sites": [["Na", "1a", 0, 0, 0], ["Ac", "1b", "1/3", "2/3", 0.4848], ["Fe", "1c", "2/3", "1/3", 0.1849], ["H", "3d", 0.5078, 0.4922, 0.9821], ["H", "3d", 0.8188, 0.1812, 0.3943]], "relaxed_in": "r²SCAN", "starting_structure": "a calculated one from the Alexandria database"}, "values": {"electron_mass_mₑ": 1.1, "electron_masses_by_direction_mₑ": {"in the ab plane": 0.98, "along c": 1.3}, "electron_density_of_states_mass_mₑ": 1.6, "effective_density_of_conduction_states_at_300_K_per_cm3": 5.2e+19, "conduction_bottom_at": "H", "distance_to_the_next_conduction_band_eV": 1.25, "hole_mass_mₑ": 8.1, "hole_masses_by_direction_mₑ": {"in the ab plane": "over 50", "along c": 3.0}, "hole_density_of_states_mass_mₑ": 18, "effective_density_of_valence_states_at_300_K_per_cm3": 2e+21, "valence_top_at": "H", "distance_to_the_next_valence_band_eV": 0.29}, "ground_state": {"method": "r²SCAN", "program": "dft", "energy_above_hull_meV_per_atom": 0, "magnetic_order": "none"}, "notes_on_the_results": {"notes": ["Holes, whose edge lies at H: 56 mₑ in the ab plane and 3.00 along c, with a harmonic mean of 8.14. Their density-of-states mass, with all bands and valleys, is 18.5 mₑ. At the edge's own wavevector, the next band lies 0.46 eV lower. Among the states within 0.1 eV of the edge, that vertical distance falls to about 0.29 eV.", "The gap of these bands, 1.26 eV, is well under HSE06's with spin–orbit coupling, 2.92, but HSE06 can overstate the gaps of such compounds, so either may be the nearer."], "on_the_method": {"known_error": "We have no test on bands as narrow as its holes', whose masses depend strongly on the functional, and whose real carriers often hop as small polarons."}}, "run_times": {"this_property": ["r²SCAN single point with band energies, 3 runs (9 atoms, 5×5×5 k-mesh): from 18 s (bands at 76 k-points) to 43 s (bands at 253 k-points) on 4 vCPUs (Intel Xeon), summing to 79 s.", "r²SCAN single point with band energies, 2 runs (9 atoms, 5×5×5 k-mesh, bands at 320 k-points): 12 to 13 s each on 16 vCPUs (Intel Xeon).", "BoltzTraP2, band interpolation and Boltzmann transport (9 atoms, 4 bands, 349 irreducible k-points): 10 s on 4 vCPUs (AMD EPYC).", "Together these used 13 vCPU-minutes."]}}